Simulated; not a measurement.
{"step": "CH3OH* → CH3* + OH*", "covered_by": "(Cp)*, 2 in the cell, or 1.3 a nm²", "abbreviations": {"Cp": "cyclopentadienyl, C5H5"}, "face": "Ru(0001)", "about": "Part of a network of reactions for the thermal atomic layer deposition of Ru on itself. The slab was cut from the crystal at rev-vdW-DF2's lattice (a = 2.711, c = 4.276 Å), and is 6.4 Å thick, with its lowest 50% of atoms held. In rev-vdW-DF2's tests of this slab with Cl, CO and an adatom, a finer k-mesh than the energies' moved an energy of adsorption by up to 0.01 eV (0.5%), a wider cell (where the site was the same) by 0.01 eV (0.6%), and more held layers by 0.07 eV (3.3%), where the percentages are of those energies' mean size.", "method": "Plane-wave PAW DFT in our DFT code. rev-vdW-DF2 made the structures and vibrations, from starts that learned potentials proposed, and r²SCAN+rVV10, optB88-vdW and RPBE are single points on those structures. optB88-vdW is close kin to rev-vdW-DF2, so their agreement shows little. RPBE has no dispersion, so it binds large fragments too weakly, to the slab and to each other. A star marks what is adsorbed. Energies are electronic, with no zero-point energy unless they say so. PET-MAD ran with D3 dispersion. The slab is Ru100, with its lowest 50 atoms held, in a cell of 1.59 nm² by 22.5 Å, with a dipole correction. Its k-mesh is 2×2 shifted for structures and 3×3 shifted for energies, which are extrapolated from a Gaussian smearing of 0.2 eV. Each energy had a search for lower electronic states. rev-vdW-DF2's also tested for a magnet, and the other methods have spin only where it found one. In a bond or a structure the slab's atoms are marked (s) and the layer's (l), and z is from the slab's highest atom under the layer alone. Atoms count as bonded within 1.22 times the sum of their covalent radii plus 0.1 Å, and hollows of different stacking aren't told apart. Wavenumbers are with the slab held still, so by the reduced mass the stretch of a bond to one of its atoms is too low, by up to about half where that atom is much the lighter. The layer is held still too, so the stretch of a heavy atom's bond to one of its light atoms can be several times too low. The layer's copies are spectators, and whatever the equation names is added to them. Every structure has that same count, which stay whole on the slab but are arranged anew, and its energy is taken against the layer alone, as its own search arranged it, which needn't be the lowest way. What is added can squeeze the spectators into the rest of a small cell, which can cost more than on a wide face at this coverage. Only a metal atom that is added, bare or in a complex, may bond to spectators, and not if one of its ligands is their like. Any other bond to one counts as another species, and so as another step. Whether such a layer would form, or last at a process's temperature, isn't tested here. Each reactant and product is at its lowest found, in a cell of its own with the whole layer.", "the_layer_alone_in_rev-vdW-DF2": {"copies_by_their_bonds": {"C to 1 Ru (×5)": 2}}, "search": "The learned potential PET-MAD began 18 scans and 40 guesses with the bonds half made, tried tops in 112 further arrangements of the spectators, and refined the lowest. DFT tried 2 of its lowest paths, and a lower one may exist. Moves between sites, of the spectators too, are taken to be faster than the step.", "known_errors": ["Against 15 barriers of small molecules on Ru, Rh, Ir and NiAl, derived from measurements (three are those of functionals that match molecular beams, one of them RPBE), the mean absolute error was 0.41 eV (46% of the mean size) in rev-vdW-DF2, 0.50 (55%) in r²SCAN+rVV10, 0.35 (39%) in optB88-vdW and 0.16 (18%) in RPBE. On average rev-vdW-DF2 put the 7 from the gas 0.56 eV (77%) too low, the 5 splittings on the surface 0.29 eV (31%) too low and the 3 recombinations 0.28 eV (22%) too high. In rev-vdW-DF2, 29 differences between them of over 0.2 eV (0.87 on average) were 58% off, and 86% had the right sign. So rev-vdW-DF2 missed our pass mark (0.2 eV and 25%, with differences under 50% off and 85% right in sign). RPBE met it. Trends between faces are barely tested. No measured case had a halogen, a precursor or a large ligand, or was on Mo or a silicide.", "That check is of clean faces. Among spectators only two values were checked, water's binding among O on Ru and CO's barrier to burning among O on Rh (with 0.44 of a layer, against the measured 0.5), and the mean absolute error was 0.18 eV (20% of the mean size) in rev-vdW-DF2, 0.33 (37%) in r²SCAN+rVV10, 0.18 (21%) in optB88-vdW and 0.27 (30%) in RPBE. These are too few for a pass.", "A lower arrangement may exist. A fragment that is no step's reactant has seldom had such a start.", "Of 161 random states and tops on covered faces, a search twice as long from another seed found one lower by over 0.1 eV for 29 (18%), by 1.12 eV at most, and only a higher one for 25. It found one for 1 of the 2 that had none.", "In 14 random cases with no spin in the narrower cells, VASP's r²SCAN+rVV10 gave the saddles' heights over their two ends within 0.008 eV of this program's on average (1.0% of their mean size), and 0.04 eV at worst."], "outcome": "The top is a saddle that was converged on DFT's forces, with a negative curvature along its mode. DFT relaxations from its two sides gave the structures before and after it. Those could stop at 0.05 eV/Å, so either may be a shelf and no true minimum.", "top_above_the_reactants_eV": {"covered": {"rev-vdW-DF2": 1.55, "r²SCAN+rVV10": 1.42, "optB88-vdW": 1.48, "RPBE": 1.49, "range": "0.13 eV, 9% of their mean size (0.13 eV without RPBE)"}, "clean": {"rev-vdW-DF2": 1.68, "r²SCAN+rVV10": 1.83, "optB88-vdW": 1.67, "RPBE": 1.82}}, "top_above_the_free_molecule_eV": {"covered": {"rev-vdW-DF2": 0.87, "r²SCAN+rVV10": 0.59, "optB88-vdW": 0.76, "RPBE": 1.52, "range": "0.93 eV, 99% of their mean size (0.28 eV without RPBE)", "signs": "agree"}, "clean": {"rev-vdW-DF2": 0.92, "r²SCAN+rVV10": 0.91, "optB88-vdW": 0.88, "RPBE": 1.7}}, "top_above_the_products_eV": {"covered": {"rev-vdW-DF2": 2.48, "r²SCAN+rVV10": 2.51, "optB88-vdW": 2.3, "RPBE": 2.1, "range": "0.41 eV, 17% of their mean size (0.21 eV without RPBE)"}, "clean": {"rev-vdW-DF2": 2.64, "r²SCAN+rVV10": 2.95, "optB88-vdW": 2.5, "RPBE": 2.38}}, "reaction_energy_eV": {"covered": {"rev-vdW-DF2": -0.94, "r²SCAN+rVV10": -1.09, "optB88-vdW": -0.83, "RPBE": -0.61, "range": "0.48 eV, 55% of their mean size (0.26 eV without RPBE)", "signs": "agree"}, "clean": {"rev-vdW-DF2": -0.96, "r²SCAN+rVV10": -1.12, "optB88-vdW": -0.83, "RPBE": -0.56}}, "rise_of_the_top_from_the_clean_face_eV": {"rev-vdW-DF2": -0.06, "r²SCAN+rVV10": -0.32, "optB88-vdW": -0.13, "RPBE": -0.18, "range": "0.26 eV, 151% of their mean size (0.26 eV without RPBE)", "signs": "agree"}, "rates": {"about": "By transition-state theory, at kT/h over the highest in free energy of the top and the two sides, with no tunnelling, diffusion or count of equivalent paths. Where two fragments meet, a constant is per site, and is to be multiplied by both coverages. The adsorbate's atoms vibrate harmonically on a rigid slab, with imaginary modes and those under 50 cm⁻¹ raised to that, which understates the entropy of what is loosely bound. They leave out the layer's own vibrations and the entropy of its arrangements.", "°C": [200, 300, 400], "forward": {"rev-vdW-DF2_zero_point_change_to_the_top_eV": -0.2, "rev-vdW-DF2_prefactor_over_the_top_at_300_°C_per_s": "5.1e+13", "log10_rate_constant_per_s": {"rev-vdW-DF2": [-0.8, 1.8, 3.7], "r²SCAN+rVV10": [0.5, 3.0, 4.7], "optB88-vdW": [-0.1, 2.5, 4.3], "RPBE": [-0.3, 2.3, 4.1], "range": [1.3, 1.2, 1.0], "range_without_RPBE": [1.3, 1.2, 1.0]}}, "backward": {"rev-vdW-DF2_zero_point_change_to_the_top_eV": -0.03, "rev-vdW-DF2_prefactor_over_the_top_at_300_°C_per_s": "3.7e+14", "log10_rate_constant_per_s": {"rev-vdW-DF2": [-11.7, -7.1, -3.7], "r²SCAN+rVV10": [-12.0, -7.3, -3.9], "optB88-vdW": [-9.8, -5.4, -2.4], "RPBE": [-7.7, -3.7, -0.9], "range": [4.3, 3.6, 3.0], "range_without_RPBE": [2.2, 1.9, 1.5]}}, "from_the_gas": {"about": "Of an ideal gas that is trapped at every collision, and then either leaves or takes this step, on 15 sites a nm². It assumes a free way to where the path begins, which may be a ready hole in the layer, so the real chance may be orders of magnitude lower.", "collisions_per_site_and_s_at_10_Pa": [14000.0, 13000.0, 12000.0], "log10_chance_per_collision_if_the_way_in_is_free": {"rev-vdW-DF2": [-10.4, -8.8, -7.6], "r²SCAN+rVV10": [-7.4, -6.3, -5.5], "optB88-vdW": [-9.2, -7.8, -6.8], "RPBE": [-17.3, -14.5, -12.5], "range": [9.9, 8.2, 7.0], "range_without_RPBE": [3.0, 2.5, 2.1]}}}, "in_rev-vdW-DF2": {"apart": {"CH3OH*": "O to 1 Ru", "CH3*": "C to 3 Ru", "OH*": "O to 2 Ru"}, "along_the_path": {"before": {"eV_against_the_top_on_the_structures_mesh": -1.67, "parting_C1–O5_Å": 1.45, "bonded": "O to 1 Ru"}, "top": {"eV_against_the_top_on_the_structures_mesh": 0.0, "parting_C1–O5_Å": 2.41, "bonded": "O to 2 Ru"}, "after": {"eV_against_the_top_on_the_structures_mesh": -2.54, "parting_C1–O5_Å": 4.21, "bonded": "C to 3 Ru; O to 2 Ru"}}, "at_the_top": {"bonds_to_the_slab_Å": {"O5–Ru(s)": [2.15, 2.24]}, "own_bonds_Å": {"C1–H2": 1.09, "C1–H3": 1.09, "C1–H4": 1.09, "O5–H6": 0.98}, "bader_charge_e": -0.46, "bader_charges_e": {"C1": -0.07, "H2": 0.03, "H3": 0.03, "H4": 0.04, "O5": -1.02, "H6": 0.53}, "work_function_eV": {"the_layer_alone": 4.33, "with_it": 4.24}, "moment_of_the_cell_μB": 0.82, "wavenumbers_cm-1": "298i 52 82 87 120 151 305 360 411 607 649 720 1353 1362 3019 3186 3209 3500", "to_the_nearest_spectators_Å": ["H2–H(l) 2.38", "O5–C(l) 3.51"], "structure_Å": "C1 0.00 0.00 3.27; H2 0.97 -0.05 2.79; H3 -0.25 0.85 3.90; H4 -0.58 -0.92 3.36; O5 -1.51 1.02 1.69; H6 -2.25 0.55 2.13; Ru(s) -2.32 2.13 -0.08; Ru(s) -0.98 -0.13 -0.06; H(l) 1.49 2.24 2.40; C(l) -1.42 4.51 2.05"}}, "notes": ["Some of the clean face's values are from a cell of another width.", "The top's structure and vibrations were found without spin. Its single point has spin, which lowers it by 0.17 eV in rev-vdW-DF2."], "doubts": ["Some of these results are doubtful; see the notes after them."], "notes_on_the_results": {"doubts": ["The top has a force of 0.48 eV/Å in the run that gave its energy."]}, "run_times": ["a search for a fragment's layers with the learned potential PET-MAD (180 atoms): 3,117 s on 16 vCPUs (AMD EPYC).", "anneals by molecular dynamics, and relaxations with a learned potential, and not DFT (120 atoms): 111 s on one shared H100.", "relaxations with a learned potential, and not DFT (120 atoms): 2 s on one shared H100.", "rev-vdW-DF2 relaxation of a slab in our DFT code, 4 runs (120 atoms): 376 to 642 s each on 16 vCPUs (AMD EPYC).", "rev-vdW-DF2 single point on a slab in our DFT code, with a search for lower electronic states, 4 runs (120 to 126 atoms): 217 to 1,378 s each on 16 vCPUs (AMD EPYC, Intel Xeon).", "a search for a fragment's poses with the learned potential PET-MAD (106 atoms): 218 s on 16 vCPUs (AMD EPYC).", "a search for a step's saddles with the learned potential PET-MAD, 2 runs (106 to 126 atoms): 3,305 to 7,180 s each on 16 vCPUs (AMD EPYC, Intel Xeon).", "a search for a fragment's poses among spectators with the learned potential PET-MAD (126 atoms): 541 s on 16 vCPUs (AMD EPYC).", "rev-vdW-DF2 search for a saddle and its ends in our DFT code, with the learned potential PET-MAD choosing the steps, 3 runs (126 atoms): 2,280 to 12,318 s each on 16 vCPUs (Intel Xeon).", "r²SCAN+rVV10 single point on a slab in our DFT code, with a search for lower electronic states (120 atoms): 756 s on 16 vCPUs (Intel Xeon).", "optB88-vdW single point on a slab in our DFT code, with a search for lower electronic states (120 atoms): 198 s on 16 vCPUs (Intel Xeon).", "RPBE single point on a slab in our DFT code, with a search for lower electronic states (120 atoms): 87 s on 16 vCPUs (AMD EPYC).", "rev-vdW-DF2 relaxation of a held top in our DFT code, with the learned potential PET-MAD choosing the steps (126 atoms): 827 s on 16 vCPUs (AMD EPYC).", "r²SCAN+rVV10 single point on a slab in our DFT code, with a search for lower electronic states (126 atoms): 657 s on 32 vCPUs (Intel Xeon).", "optB88-vdW single point on a slab in our DFT code, with a search for lower electronic states (126 atoms): 521 s on 32 vCPUs (Intel Xeon).", "RPBE single point on a slab in our DFT code, with a search for lower electronic states (126 atoms): 243 s on 32 vCPUs (AMD EPYC).", "rev-vdW-DF2 force constants of an adsorbate by finite differences in our DFT code (126 atoms): 1,084 s on 16 vCPUs (AMD EPYC)."]}